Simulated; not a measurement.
{"formula": "Ti4Co3Ni", "space_group": "R-3m", "property": "magnetic ground state among collinear orders", "method": {"name": "r²SCAN", "program": "dft", "known_error": "On metals of V to Ni other than oxides and halides in our tests, it told rightly whether a magnet has a net moment or is an antiferromagnet in 82 of 96, made strong magnets' net moments 14% too large on average, and gave moments to 13 of 22 that have no magnetic order. Its competing phases and elements may have used any of our builds. Put on one zero, their energies agreed within 0.13 meV per atom in nine of ten, but about one magnetic run in fifty ended in another state."}, "notes": ["The moments are spins alone, and a site's is that within a sphere whose radius is about 0.4 of its atom's shortest bond.", "A label such as Ti1 counts that element's sites, in the structure's order.", "The polarisation is averaged over about 0.1 eV.", "Moments that are too large can reverse the polarisation's sign, as they do in iron.", "r²SCAN puts the magnetic metals Cr, Fe and Co too low in energy beside many of their compounds, so one that has been made can seem unstable, most of all where that element is among its competing phases.", "In our tests r²SCAN made most magnetic metals' net moments too large, a few by over half. A weak moment can be several times too large, and even a large one may not be real."], "caution": "Some of these results are doubtful; see the notes after them.", "structure": {"cell": {"a": 4.233, "c": 20.719}, "sites": [["Ti", "6c", 0, 0, 0.1247], ["Ti", "6c", 0, 0, 0.375], ["Co", "3a", 0, 0, 0], ["Co", "6c", 0, 0, 0.2494], ["Ni", "3b", 0, 0, 0.5]], "relaxed_in": "r²SCAN", "starting_structure": "a calculated one from the Alexandria database"}, "values": {"magnetic_order": "ferrimagnetic", "kind_of_order_is_decided_in_this_method": true, "net_moment_μB_per_formula_unit": 1.24, "magnetisation_T": 0.13, "site_moments_μB": {"Ti1": -0.43, "Ti2": -0.34, "Co1": 1.44, "Co2": 1.43, "Ni": -0.58}, "spin_polarisation_at_fermi_level_percent": 49, "list_of_orders": [{"order": "the ground state's order (spins opposed in all of the Co2–Ni pairs at 2.98 Å, none of the Co1–Co2 pairs at 3.00 Å and all of the Co1–Ni pairs at 4.23 Å)", "energy_meV_per_magnetic_atom": 0}, {"order": "spins opposed in half of the Co2–Ni pairs at 2.98 Å, none of the Co1–Co2 pairs at 3.00 Å and half of the Co1–Ni pairs at 4.23 Å", "energy_meV_per_magnetic_atom": 19.1}, {"order": "spins opposed in 2/3 of the Co2–Ni pairs at 2.98 Å, 1/3 of the Co1–Co2 pairs at 3.00 Å and 1/3 of the Co1–Ni pairs at 4.23 Å", "energy_meV_per_magnetic_atom": 54}]}, "ground_state": {"method": "r²SCAN", "program": "dft", "energy_above_hull_meV_per_atom": 25}, "notes_on_the_results": {"notes": ["By their coarse meshes of k-points, the list's energies can be several meV off.", "Spins are opposed in all of the Co2–Ni pairs at 2.98 Å and in none of the Co1–Co2 pairs at 3.00 Å.", "This is the lowest state found from 13 collinear starts. The list's distances and energies, per Co or Ni atom, are from rougher runs with fewer k-points, on the structure relaxed from parallel spins. Some spins of a parallel start turned over by themselves, so there is no relaxed parallel state to compare with. The list leaves out further states, from +71 up."]}}